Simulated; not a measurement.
{"formula": "Rb2Li2GeO4", "space_group": "P-1", "property": "relaxed structure and formation energy", "method": {"name": "r²SCAN", "program": "dft", "known_error": "On oxides and halides in our tests, it missed measured formation enthalpies by 0.07 eV per atom and volumes by 1% on average. Its competing phases and elements may have used any of our builds. Put on one zero, their energies agreed within 0.13 meV per atom in nine of ten, but about one magnetic run in fifty ended in another state."}, "notes": ["A learned potential took the relaxation's first steps, and DFT finished it. No distortion of lower symmetry was looked for, except any that an order of spins or orbitals brings, so the crystal may be unstable against one.", "The hull is built from a list of measured and predicted phases of these elements, in the same method. Most of those were relaxed by a learned potential and then loosely by DFT, which in a few left the potential's cell as it was.", "A label such as Rb1 counts that element's sites, in the structure's order.", "The formation energy is relative to bcc Rb, bcc Li, diamond Ge and O₂ molecules.", "Our list of phases has no other structure of this formula, so none was compared.", "The gap in r²SCAN is typically 20 to 30% too narrow, by our tests."], "structure": {"cell": {"a": 5.596, "b": 5.727, "c": 8.802, "alpha": 83.55, "beta": 74.19, "gamma": 85.35}, "sites": [["Rb", "2i", 0.0275, 0.1505, 0.2695], ["Rb", "2i", 0.2867, 0.7236, 0.0217], ["Li", "2i", 0.195, 0.5898, 0.4203], ["Li", "2i", 0.4273, 0.1836, 0.4392], ["Ge", "2i", 0.3556, 0.3148, 0.7235], ["O", "2i", 0.1327, 0.3595, 0.6103], ["O", "2i", 0.2285, 0.2015, 0.9179], ["O", "2i", 0.401, 0.8673, 0.3916], ["O", "2i", 0.4874, 0.4284, 0.2779]], "relaxed_in": "r²SCAN", "before_relaxation": {"source": "a calculated one from the Materials Project", "space_group": "P-1", "cell": {"a": 5.682, "b": 5.824, "c": 8.98, "alpha": 83.4, "beta": 74.42, "gamma": 85.1}, "sites": [["Rb", "2i", 0.0304, 0.1499, 0.2711], ["Rb", "2i", 0.2883, 0.7267, 0.0181], ["Li", "2i", 0.1956, 0.5912, 0.4192], ["Li", "2i", 0.4301, 0.1862, 0.4394], ["Ge", "2i", 0.3552, 0.3134, 0.7237], ["O", "2i", 0.1355, 0.3596, 0.6087], ["O", "2i", 0.227, 0.2002, 0.9159], ["O", "2i", 0.4015, 0.8692, 0.39], ["O", "2i", 0.4887, 0.4314, 0.2765]]}}, "values": {"formation_energy_eV_per_atom": -1.987, "energy_above_hull_meV_per_atom": 0, "cohesive_energy_eV_per_atom": 4.2, "band_gap_eV": 4.28, "gap_is_direct": false, "least_direct_gap_eV": 4.36, "density_g_per_cm3": 3.96, "volume_Å3_per_atom": 14.96, "magnetic_order": "none", "dimensions_of_bonding": 3, "is_polar": false, "nearest_neighbours_Å": {"Ge–O": 1.74, "Li–O": 1.86, "Rb–O": 2.79}, "neighbours": {"Rb1": "8 O at 2.90 to 3.37 Å and 4 Li (1 at 3.04, 1 at 3.16 and 2 at 3.28 Å) [1 more O at 3.56 Å]", "Rb2": "6 O at 2.79 to 3.29 Å [1 more O at 3.45 Å]", "Li1 and Li2": "4 O at 1.86 to 2.17 Å [LiO₄, with angles of 86 to 126°]", "Ge": "4 O at 1.74 to 1.80 Å [GeO₄ tetrahedron, angles 102 to 115°]", "O1": "1 Ge at 1.78 Å, 3 Li (1 at 1.92, 1 at 1.98 and 1 at 2.17 Å) and 2 Rb at 3.09 and 3.11 Å", "O2": "1 Ge at 1.74 Å and 6 Rb at 2.79 to 3.37 Å", "O3": "1 Ge at 1.80 Å, 3 Li (1 at 1.93, 1 at 1.97 and 1 at 1.99 Å) and 2 Rb at 2.90 and 3.28 Å", "O4": "1 Ge at 1.77 Å, 2 Li at 1.86 and 2.00 Å and 4 Rb at 2.80 to 3.29 Å"}, "shortest_distances_of_other_pairs_Å": {"Li–Li": 2.43, "Li–Ge": 2.56, "Rb–Rb": 3.34, "Rb–Ge": 3.37}, "lowest_mixture_of_other_formulas": [{"formula": "Rb5LiGe2O7", "space_group": "P2_1/c", "share_of_atoms": 0.667, "formation_energy_eV_per_atom": -1.897, "structure_is_by_analogy": true}, {"formula": "Li4GeO4", "space_group": "Cmcm", "share_of_atoms": 0.2, "formation_energy_eV_per_atom": -2.148, "structure_is_from": "the Materials Project"}, {"formula": "Li2O", "space_group": "Fm-3m", "share_of_atoms": 0.133, "formation_energy_eV_per_atom": -1.982, "structure_is_from": "the Materials Project"}], "energy_above_that_mixture_meV_per_atom": -29}, "notes_on_the_results": {"notes": ["Through its 4 O, each Li shares edges with 2 Li and 1 Ge, and corners with 3 Li (Li–O–Li 105 to 148°) and 2 Ge. Through its 4 O, Ge shares edges with 2 Li, and corners with 4 Li. That count leaves out Rb.", "The relaxed crystal is itself among the listed phases, one from the Materials Project, and the Materials Project or the COD lists a sample in its space group.", "No moments survive from a start with parallel spins.", "The band gap is indirect, from the zone-boundary point k = (0, 0, 0.5) to Γ. The least direct gap lies at Γ. Here k is in the reciprocal axes of the conventional cell."]}, "run_times": {"relaxation_and_ground_state": ["The learned potential PET-MAD, first guess at the structure, which DFT may not use (18 atoms): 9 s on 4 vCPUs (AMD EPYC).", "r²SCAN single point, 2 runs (18 atoms): 9 s (36 k-points, spin-polarised) and 14 s (168 k-points) on 16 vCPUs (AMD EPYC).", "r²SCAN relaxation (18 atoms, 36 k-points, 6 steps): 10 s on 16 vCPUs (AMD EPYC).", "r²SCAN single point with band energies (18 atoms, 36 k-points, bands at 145 k-points): 16 s on 16 vCPUs (AMD EPYC).", "r²SCAN single point with band energies (18 atoms, 36 k-points, bands at 14 k-points): 14 s on 4 vCPUs (AMD EPYC).", "Together these used 15 vCPU-minutes."]}}